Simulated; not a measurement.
{"formula": "Co7Ge4", "space_group": "P-6m2", "property": "orbital make-up of the electronic states", "method": {"name": "r²SCAN, with Löwdin's projections of the states", "program": "our DFT code", "known_error": "In our tests on 61 crystals, our DFT code and VASP agreed within 0.05 eV on a centre and 1 point on a share nine times in ten, but another choice of orbitals often changes a share by 10 to 60% of itself, and typically moves a centre by 0.1 eV, or by 0.3 for an early metal's d and 0.7 for a metal's p."}, "notes": ["Our DFT code projects the states on free atoms' orbitals, made orthogonal by Löwdin's method, and our own script averages over energy, so counts and shares are approximate.", "A shell's centre is the mean energy of the middle 80% of its filled states, over all its element's atoms, and its marks are the means around their 10% and 90% points. Its count includes its share of the bonds, so a formally empty shell has one too.", "Energies are from the Fermi level, and states are counted down to −12 eV, or −17 for Ge 4s and Ge 4p. A shell may have gaps between its marks, so its centre is a mean and needn't be a level. Weight in a distant band can pull a mark far out, and the centre too.", "Densities of states are of both spins, and are converged to about 5%, except beside narrow peaks and in dips. Those at the Fermi level are averaged over about 0.1 eV, so beside a steep edge they take in its tail.", "The rest of the states lies in shells that aren't named, such as most elements' outer s, or in no orbital, as between the atoms. Most metals' empty p shells aren't projected on, so their neighbours' counts and shares take in part of that weight.", "The remaining notes are on the crystal's structure and ground state.", "r²SCAN puts the magnetic metals Cr, Fe and Co too low in energy beside many of their compounds, so one that has been made can seem unstable, most of all where that element is among its competing phases.", "r²SCAN can give a metal moments that are too large, or that the real one lacks, and can choose the wrong order."], "caution": "The crystal's structure or ground state is in some doubt; see the notes after the results.", "structure": {"cell": {"a": 3.963, "c": 9.906}, "sites": [["Co", "1a", 0, 0, 0], ["Co", "2h", "1/3", "2/3", 0.1284], ["Co", "2h", "1/3", "2/3", 0.3818], ["Co", "2i", "2/3", "1/3", 0.2651], ["Ge", "1e", "2/3", "1/3", 0], ["Ge", "1f", "2/3", "1/3", 0.5], ["Ge", "2g", 0, 0, 0.242]], "relaxed_in": "r²SCAN", "starting_structure": "a calculated one from the Alexandria database"}, "values": {"filled_shells": {"Co 3d": {"electrons_per_atom": 7.9, "centre_eV": -2.18, "lower_mark_eV": -4.4, "upper_mark_eV": -0.6}, "Ge 4s": {"electrons_per_atom": 1.5, "centre_eV": -9.64, "lower_mark_eV": -11.6, "upper_mark_eV": -5.1}, "Ge 4p": {"electrons_per_atom": 3.1, "centre_eV": -4.33, "lower_mark_eV": -7.3, "upper_mark_eV": -1.5}}, "states_at_the_fermi_level_per_eV_per_atom": 0.64, "mean_states_per_eV_per_atom_in_ranges_from_the_fermi_level": {"−1.5 to 0 eV": 1.35, "−0.3 to 0 eV": 0.76, "0 to 0.3 eV": 0.64, "0 to 1.5 eV": 0.62}, "shares_at_the_fermi_level_percent": {"Co 3d": 82, "Ge 4p": 12, "Ge 4s": 2, "the rest": 5}, "states_at_the_fermi_level_per_eV_per_atom_of_its_element": {"Co 3d": 0.82, "Ge 4s": 0.027, "Ge 4p": 0.21}}, "ground_state": {"method": "r²SCAN", "program": "our DFT code", "energy_above_hull_meV_per_atom": 115, "magnetic_order": "antiferromagnetic", "kind_of_order_is_decided_in_this_method": false}, "notes_on_the_results": {"notes": ["Within 1.5 eV of the Fermi level the density of states, per eV and atom and averaged over about 0.1 eV, is highest (2.05) at −1.20 eV. It stays above half of that from −2.53 to −0.33 eV, which reaches beyond those 1.5 eV. Within 1.5 eV of the Fermi level it is lowest (0.37) at +1.45 eV.", "The remaining notes are on the crystal's structure and ground state.", "The magnetic order is undecided, since the lowest states are too close to rank with confidence.", "In its magnetic order, a distortion strains the crystal by up to 0.8% and shifts atoms by up to 0.03 Å, which is averaged out in the structure that is given."]}, "run_times": {"this_property": ["Our DFT code, r²SCAN single point with density of states (22 atoms, 180 k-points, 1,190-point k-mesh for the density of states, spin-polarised): 4.0 min on 16 vCPUs (AMD EPYC)."]}}